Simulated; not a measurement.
{"formula": "La4Ni3O10", "space_group": "Cmce", "property": "relaxed structure and ground state", "method": {"name": "PBE+U (U = 6.2 eV on Ni)", "program": "dft", "in_general": "The crystal is relaxed with density functional theory in a plane-wave PAW code, using PBE+U, with spin. That is PBE, a GGA functional, with Dudarev's U of 2.4 eV on V, 2.8 eV on Cr, 3.9 eV on Mn, 3.5 eV on Fe, 3.32 eV on Co, 6.2 eV on Ni, 4.38 eV on Mo and 6.2 eV on W. DFT starts from a learned potential's guess (PET-MAD or PET-OMat) where that lies near the starting structure, and from the starting structure too where the guess goes far. A few collinear magnetic orders are tried wherever a moment survives, and the relaxation keeps the starting symmetry unless such an order, or an order of the orbitals, lowers it. All this is at 0 K, for perfectly ordered crystals, without zero-point energy, spin–orbit coupling or long-range dispersion forces. Each U acts on the metal's d orbitals, made orthogonal to its neighbours' orbitals. The values are those that Wang et al. use (2021, Sci. Rep. 11, 15496), but we refitted V's, Cr's and Fe's to measured enthalpies, since theirs act on other orbitals and are too strong on these. With a U the d electrons can settle in several states. So where a magnetic ion's electrons have a choice of orbitals, or a magnet has little or no gap, the DFT code searches for the lowest state within the cell. Where its orbitals have less symmetry than the crystal, the atoms are free to follow.", "caveats": ["The reference energies of O₂, F₂, Cl₂ and each metal with a U, and most values of U, were fitted to measured formation enthalpies, which may have included this crystal's."]}, "caution": "Some of these results are doubtful; see the notes after them.", "values": {"volume_Å3_per_atom": 12.8, "density_g_per_cm3": 6.81, "formation_energy_eV_per_atom": -2.601, "band_gap_eV": 0.0, "magnetic_order": "ferromagnetic", "net_spin_moment_μB_per_formula_unit": 4.0, "largest_atomic_spin_moment_μB": 1.52}, "structure": {"cell": {"a": 5.481, "b": 28.183, "c": 5.632}, "sites": [["La", "8f", 0, 0.0687, 0.4945], ["La", "8f", 0, 0.1997, 0.485], ["Ni", "4a", 0, 0, 0], ["Ni", "8f", 0, 0.1394, 0.9963], ["O", "8e", 0.25, 0.0136, 0.25], ["O", "8e", 0.25, 0.1311, 0.25], ["O", "8e", 0.25, 0.3496, 0.25], ["O", "8f", 0, 0.068, 0.9194], ["O", "8f", 0, 0.2177, 0.0601]], "relaxed_in": "PBE+U (U = 6.2 eV on Ni)", "starting_structure": "a measured one from the Crystallography Open Database", "before_relaxation": {"space_group": "Cmce", "cell": {"a": 5.413, "b": 27.96, "c": 5.462}, "sites": [["La", "8f", 0, 0.0674, 0.4985], ["La", "8f", 0, 0.1997, 0.4908], ["Ni", "4a", 0, 0, 0], ["Ni", "8f", 0, 0.138, 0.9963], ["O", "8e", 0.25, 0.0057, 0.25], ["O", "8e", 0.25, 0.1338, 0.25], ["O", "8e", 0.25, 0.3549, 0.25], ["O", "8f", 0, 0.0689, 0.9553], ["O", "8f", 0, 0.2147, 0.0301]]}}, "measured": ["Measured at an unlisted temperature: a = 5.413 Å, b = 27.960 Å and c = 5.462 Å (Ling et al., Journal of Solid State Chemistry 152, 517, 2000; COD 1521522). The relaxed volume is 5.2% larger. In the measured cell, the relaxed fractional coordinates put every atom within 0.23 Å of its measured place."], "notes_on_the_results": {"notes": ["Relaxed La₄Ni₃O₁₀: space group Cmce, 34 atoms in the primitive cell, 12.80 Å³ per atom, 6.81 g/cm³", "Neighbours: La1 has 11 O at 2.39 to 3.05 Å [1 more O at 3.24 Å]. La2 has 8 O at 2.37 to 2.80 Å [1 more O at 3.28 Å]. Ni1 has 6 O (2 at 1.97 and 4 at 2.00 Å) [NiO₆ octahedron, angles 86 to 94°]. Ni2 has 6 O at 1.97 to 2.23 Å [NiO₆ octahedron, uneven bonds]. O1 and O3 have 2 Ni at 1.97 to 2.00 Å (158 to 162° apart) and 4 La (2 at 2.46 to 2.49 and 2 at 3.04 to 3.05 Å). O2 has 2 Ni at 1.99 Å (166° apart) and 4 La (2 at 2.62 and 2 at 2.71 Å). O4 has 2 Ni at 1.97 and 2.06 Å (155° apart) and 3 La (1 at 2.39 and 2 at 2.78 Å). O5 has 1 Ni at 2.23 Å and 4 La (1 at 2.37, 1 at 2.45 and 2 at 2.80 Å). The shortest La–Ni distance is 3.23 Å, La–La 3.69 Å and Ni–Ni 3.90 Å.", "DFT ends in this structure both from the starting structure and from a learned potential's guess.", "Formation energy: −2.601 eV per atom, from double hcp La (space group P6_3/mmc), Ni's fitted energy and O₂'s fitted energy.", "Magnetism: undecided, since the lowest states are too close to rank with confidence. One has opposed spins and no net moment, and the results here are for another, which is ferromagnetic, with a net moment of 4.00 μB per formula unit (μ₀M = 0.214 T). The pairs that O bridges at over 140° are Ni–O–Ni at 3.90 to 3.96 Å (155 to 166°). The moments within atomic spheres, whose radii are about 0.4 of each atom's shortest bond and so grow with it, are Ni1 1.36, Ni2 1.52, O1 −0.11, O2 −0.05, O3 −0.07, O4 −0.09 μB.", "This is the lowest state found from 24 collinear starts. On the structure relaxed from parallel spins, rougher runs with fewer k-points give the states these energies in meV per Ni, by the share of pairs that are opposed: parallel, 0; none of Ni2–Ni2 at 3.90 Å, none of Ni1–Ni2 at 3.93 Å, none of Ni1–Ni1 at 3.93 Å and all of Ni2–Ni2 at 6.81 Å, +0.2; none of Ni2–Ni2 at 3.90 Å, half of Ni1–Ni2 at 3.93 Å, none of Ni1–Ni1 at 3.93 Å and all of Ni2–Ni2 at 6.81 Å, +23; all of Ni2–Ni2 at 3.90 Å, all of Ni1–Ni2 at 3.93 Å, all of Ni1–Ni1 at 3.93 Å and none of Ni2–Ni2 at 6.81 Å, +278. With the full k-points, and relaxed only where that promised a gain, the best other state lies 0.2 meV per Ni higher. The list leaves out further states, from +54 up.", "Occupations of the d shells' natural orbitals, out of 1 for each spin, with U = 6.2 eV on Ni: Ni1, majority 1.00 × 3, 0.92, 0.88 and minority 1.00 × 3, 0.22, 0.19; Ni2, majority 1.00 × 3, 0.97, 0.92 and minority 1.00, 0.99 × 2, 0.19, 0.16.", "These electrons may settle in several states, and this is the lowest that a search found in this cell.", "Band gap (PBE+U): none, so it is a metal. Its Fermi level lies about 1.3 eV below a gap of about 1.2 eV, with 4 holes between them for every 34 atoms. The density of states at the Fermi level, averaged over about 0.1 eV, is 0.17 per eV per atom. Its spin polarisation is 100%, in favour of the majority spin. It is a half-metal: the minority spin has a gap of 3.09 eV, with the Fermi level 0.61 eV above the gap's lower edge."]}, "run_times": {"this_calculation": ["The learned potential PET-OMat, first guess at the structure, which DFT may not use (34 atoms): 14 s on 4 vCPUs (AMD EPYC).", "PBE+U single point, 7 runs (34 atoms): from 16 s (20 k-points, spin-polarised, light settings) to 36 s (36 k-points, spin-polarised) on 4 vCPUs (Intel Xeon), summing to 2.9 min.", "PBE+U single point, 29 runs (spin-polarised): from 19 s (34 atoms, 60 k-points, light settings) to 2.0 min (68 atoms, 36 k-points, light settings) on 16 vCPUs, summing to 24 min.", "PBE+U search for the lowest filling of the orbitals, 3 runs (34 atoms, 9 k-points, spin-polarised, light settings): 21 to 84 s each on 4 vCPUs (Intel Xeon), summing to 3.0 min.", "PBE+U relaxation, 3 runs (34 atoms, spin-polarised): from 44 s (40 k-points, 6 steps) to 3.8 min (100 k-points, 12 steps) on 16 vCPUs, summing to 6.3 min.", "PBE+U single point with band energies, 2 runs (34 atoms, 200 k-points, spin-polarised): 55 s (bands at 96 k-points) and 85 s (bands at 4 k-points) on 16 vCPUs.", "Together these used 9.1 vCPU-hours."]}}